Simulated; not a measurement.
{"formula": "Y5Pt2Ge5", "space_group": "C2/m", "property": "relaxed structure and formation energy", "method": {"name": "r²SCAN", "program": "dft", "known_error": "On alloys and other crystals with few anions or none in our tests, it missed measured formation enthalpies by 0.05 eV per atom and volumes by 1.5% on average. Its competing phases and elements may have used any of our builds. Put on one zero, their energies agreed within 0.13 meV per atom in nine of ten, but about one magnetic run in fifty ended in another state."}, "notes": ["A learned potential took the relaxation's first steps, and DFT finished it. No distortion of lower symmetry was looked for, except any that an order of spins or orbitals brings, so the crystal may be unstable against one.", "The values with spin–orbit coupling rest on a further run, with no atom moved. All the others leave it out.", "The hull is built from a list of measured and predicted phases of these elements, in the same method. Most of those were relaxed by a learned potential and then loosely by DFT, which in a few left the potential's cell as it was.", "In our tests the cohesive energies of 22 transition metals missed by 0.4 eV per atom on average, and a compound carries its elements' errors in proportion.", "The states at the Fermi level are averaged over about 0.1 eV.", "A label such as Y1 counts that element's sites, in the structure's order.", "The formation energy is relative to hcp Y (ferromagnetic in r²SCAN, unlike the real metal; the moments lower that metal by about 40 meV per Y atom), fcc Pt and diamond Ge.", "Our list of phases has no other structure of this formula, so none was compared."], "values": {"formation_energy_eV_per_atom": -1.015, "energy_above_hull_meV_per_atom": 94, "cohesive_energy_eV_per_atom": 5.29, "band_gap_eV": 0.0, "states_at_fermi_level_per_eV_per_atom": 0.32, "unenhanced_sommerfeld_coefficient_mJ_per_K2_per_mol_of_atoms": 0.76, "density_g_per_cm3": 7.52, "volume_Å3_per_atom": 22.04, "magnetic_order": "none", "formation_energy_with_spin_orbit_eV_per_atom": -1.009, "band_gap_with_spin_orbit_eV": 0.0, "states_at_fermi_level_with_spin_orbit_per_eV_per_atom": 0.33, "dimensions_of_bonding": 3, "is_polar": false, "nearest_neighbours_Å": {"Pt–Ge": 2.53, "Ge–Ge": 2.83, "Y–Ge": 2.93, "Y–Pt": 3.0}, "neighbours": {"Y1": "4 Pt at 3.00 Å and 6 Ge (2 at 3.02 and 4 at 3.30 Å)", "Y2": "3 Pt (2 at 3.00 and 1 at 3.03 Å), 7 Ge at 3.05 to 3.18 Å and 3 Y (1 at 3.56, 1 at 3.69 and 1 at 3.71 Å)", "Y3": "7 Ge (5 at 2.93 to 3.05 and 2 at 3.48 Å), 1 Pt at 3.05 Å and 4 Y (1 at 3.56, 1 at 3.69 and 2 at 3.74 Å)", "Pt": "3 Ge (1 at 2.53 and 2 at 2.54 Å) and 6 Y (4 at 3.00, 1 at 3.03 and 1 at 3.05 Å)", "Ge1": "4 Ge (2 at 2.83 and 2 at 3.12 Å) and 8 Y (4 at 3.18 and 4 at 3.48 Å)", "Ge2": "2 Pt at 2.54 Å (114° apart), 1 Ge at 2.83 Å and 6 Y at 2.93 to 3.08 Å", "Ge3": "1 Pt at 2.53 Å, 7 Y at 3.01 to 3.30 Å and 1 Ge at 3.12 Å"}, "lowest_mixture_of_other_formulas": [{"formula": "Y3Pt2Ge3", "space_group": "Cmcm", "share_of_atoms": 0.667, "formation_energy_eV_per_atom": -1.174, "structure_is_from": "Alexandria"}, {"formula": "YGe", "space_group": "Cmcm", "share_of_atoms": 0.333, "formation_energy_eV_per_atom": -0.977, "structure_is_from": "the Materials Project"}], "energy_above_that_mixture_meV_per_atom": 94}, "structure": {"cell": {"a": 15.086, "b": 4.247, "c": 10.939, "beta": 130.98}, "sites": [["Y", "2a", 0, 0, 0], ["Y", "4i", 0.1124, 0, 0.42], ["Y", "4i", 0.1984, 0, 0.8232], ["Pt", "4i", 0.36, 0, 0.7467], ["Ge", "2d", 0, 0.5, 0.5], ["Ge", "4i", 0.2535, 0, 0.3105], ["Ge", "4i", 0.4373, 0, 0.1652]], "relaxed_in": "r²SCAN", "before_relaxation": {"source": "a calculated one from the Alexandria database", "space_group": "C2/m", "cell": {"a": 15.17, "b": 4.27, "c": 10.914, "beta": 130.79}, "sites": [["Y", "2a", 0, 0, 0], ["Y", "4i", 0.1131, 0, 0.42], ["Y", "4i", 0.197, 0, 0.8237], ["Pt", "4i", 0.3595, 0, 0.7475], ["Ge", "2d", 0, 0.5, 0.5], ["Ge", "4i", 0.255, 0, 0.3093], ["Ge", "4i", 0.4374, 0, 0.1638]]}}, "notes_on_the_results": {"notes": ["No lower state came from starting with parallel spins."]}, "run_times": {"relaxation_and_ground_state": ["The learned potential PET-MAD, first guess at the structure, which DFT may not use (12 atoms): 12 s on 4 vCPUs (AMD EPYC).", "r²SCAN single point, 2 runs (12 atoms): 16 s (135 k-points, light settings) and 29 s (40 k-points, spin-polarised) on 4 vCPUs (Intel Xeon).", "r²SCAN single point, 3 runs (12 atoms): from 11 s (135 k-points, spin-polarised, light settings) to 18 s (375 k-points) on 16 vCPUs (Intel Xeon), summing to 47 s.", "r²SCAN relaxation (12 atoms, 160 k-points, 5 steps): 14 s on 16 vCPUs (Intel Xeon).", "r²SCAN single point with band energies (12 atoms, 180 k-points, bands at 270 k-points): 41 s on 16 vCPUs (Intel Xeon).", "r²SCAN single point with density of states (12 atoms, 81 k-points, 648-point k-mesh for the density of states): 20 s on 16 vCPUs (Intel Xeon).", "r²SCAN+SOC single point with density of states (12 atoms, 81 k-points, 648-point k-mesh for the density of states): 64 s on 16 vCPUs (Intel Xeon).", "Together these used 53 vCPU-minutes."]}}